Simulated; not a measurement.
{"series": "Capture at the (-1/-2) level of interstitial C, in several hosts", "what_changes": "the host", "about": "These values are gathered from the members' own records, and the series may have further members that aren't given here. A pair of members is compared in the methods that have both. The methods disagree on it if two put it in opposite orders, each by more than any stated margin, and it's otherwise too close to tell if one is within that margin. Signs are counted likewise. A percentage is null where the mean size is within the margin. Agreement between methods doesn't show that they're right.", "quantities": [{"quantity": "the level above the valence band, in eV", "methods_and_checks": ["DFT, in supercells of 120 to 224 sites, with the screened hybrid HSE06, r²SCAN with 1/ε∞ of exact exchange (DD-r²SCAN), the middle-range hybrid HISS and plain r²SCAN. Each has its own band edges and its own curves, along the line between the two charges' minima. A small v is a vacancy. HSE06's levels passed their lab check, missing 55 measured ones, mostly in Si, Ge and GaN, by 0.13 eV on average (10% of the gap), while HISS's and r²SCAN's failed it. HSE06's differences within a host missed by 0.14 eV, nearly their own mean size, its only three in oxides were about 0.4 eV too shallow, and no gate oxide or silicon nitride was checked."], "members": [{"member": "C_i in 4H-SiC", "HSE06": 2.75, "DD-r²SCAN": 2.92, "HISS": 3.14, "r²SCAN": 2.34}, {"member": "C_i in β-Ga₂O₃", "HSE06": 3.76, "DD-r²SCAN": 4.54, "HISS": 4.41, "r²SCAN": 2.95}, {"member": "C_i in monoclinic HfO₂", "note": "-1 is never the stable charge. Its own record has further notes.", "HSE06": 3.39, "DD-r²SCAN": 3.9, "HISS": 4.04, "r²SCAN": 2.65}, {"member": "C_i in α-quartz SiO₂", "note": "Its own record has further notes. In C_i(-2) the added C has taken a site of O, and the atom between the sites is the O that it ousted."}, {"member": "C_i in α-Al₂O₃", "HSE06": 5.43, "DD-r²SCAN": 6.6, "HISS": 6.14, "r²SCAN": 4.7}]}, {"quantity": "the mean of the two charges' relaxation energies, in eV", "methods_and_checks": ["DFT, in supercells of 120 to 224 sites, with the screened hybrid HSE06, r²SCAN with 1/ε∞ of exact exchange (DD-r²SCAN), the middle-range hybrid HISS and plain r²SCAN. Each has its own band edges and its own curves, along the line between the two charges' minima. A small v is a vacancy. These missed their lab check: 20 in HSE06, mostly in GaN, were too large by 0.17 eV on average (53% of their mean), as an offset and not a factor, though changes within a host were good to 28%."], "members": [{"member": "C_i in 4H-SiC", "HSE06": 0.44, "DD-r²SCAN": 0.47, "r²SCAN": 0.41}, {"member": "C_i in β-Ga₂O₃", "HSE06": 1.22, "DD-r²SCAN": 1.31}, {"member": "C_i in monoclinic HfO₂", "note": "-1 is never the stable charge. Its own record has further notes.", "HSE06": 1.15, "DD-r²SCAN": 1.19, "HISS": 1.23, "r²SCAN": 1.07}, {"member": "C_i in α-quartz SiO₂", "note": "Its own record has further notes. In C_i(-2) the added C has taken a site of O, and the atom between the sites is the O that it ousted."}, {"member": "C_i in α-Al₂O₃", "HSE06": 1.84, "DD-r²SCAN": 2.02, "HISS": 2.02, "r²SCAN": 1.78}]}, {"quantity": "the classical barrier to capturing an electron, in eV, where the level is in the gap and the curves give one under 2.5", "methods_and_checks": ["DFT, in supercells of 120 to 224 sites, with the screened hybrid HSE06, r²SCAN with 1/ε∞ of exact exchange (DD-r²SCAN), the middle-range hybrid HISS and plain r²SCAN. Each has its own band edges and its own curves, along the line between the two charges' minima. A small v is a vacancy. These missed their lab check: half of 16 in HSE06 were 0.12 to 2.3 eV where the measured activation energy is under 0.09, so a high one doesn't show that the real capture is slow."], "members": [{"member": "C_i in 4H-SiC", "HSE06": 0.0, "DD-r²SCAN": 0.01, "HISS": 0.0, "r²SCAN": 0.01}, {"member": "C_i in β-Ga₂O₃", "HSE06": 0.13, "HISS": 0.03, "r²SCAN": 0.25}, {"member": "C_i in monoclinic HfO₂", "note": "-1 is never the stable charge. Its own record has further notes."}, {"member": "C_i in α-quartz SiO₂", "note": "Its own record has further notes. In C_i(-2) the added C has taken a site of O, and the atom between the sites is the O that it ousted.", "HISS": 0.0}, {"member": "C_i in α-Al₂O₃", "HSE06": 0.06, "DD-r²SCAN": 0.3, "HISS": 0.2, "r²SCAN": 0.03}]}, {"quantity": "the classical barrier to capturing a hole, in eV, where the level is in the gap and the curves give one under 2.5", "methods_and_checks": ["DFT, in supercells of 120 to 224 sites, with the screened hybrid HSE06, r²SCAN with 1/ε∞ of exact exchange (DD-r²SCAN), the middle-range hybrid HISS and plain r²SCAN. Each has its own band edges and its own curves, along the line between the two charges' minima. A small v is a vacancy. These missed their lab check: half of 16 in HSE06 were 0.12 to 2.3 eV where the measured activation energy is under 0.09, so a high one doesn't show that the real capture is slow."], "members": [{"member": "C_i in 4H-SiC", "note": "HSE06's is over 2.5."}, {"member": "C_i in β-Ga₂O₃", "note": "HSE06's and r²SCAN's rest on an extended curve."}, {"member": "C_i in monoclinic HfO₂", "note": "-1 is never the stable charge. Its own record has further notes. HSE06's, DD-r²SCAN's, HISS's and r²SCAN's rest on an extended curve."}, {"member": "C_i in α-quartz SiO₂", "note": "Its own record has further notes. In C_i(-2) the added C has taken a site of O, and the atom between the sites is the O that it ousted. HSE06's is over 2.5."}, {"member": "C_i in α-Al₂O₃", "note": "HSE06's is over 2.5."}]}]}